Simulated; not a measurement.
{"material": "Ti(0001) on SiC(11−20) (4H structure)", "family": "metal films on ceramics with which they would react", "design": {"metal": "Ti(0001)", "substrate": "4H-SiC(11-20)"}, "interface": "Ti(0001) on SiC(11−20) (4H structure)", "metal_structure": "hcp", "model": "A clean film on a clean face, at 0 K. It is strained to a common cell with at least six of its atoms to a layer, and never to a smaller one or a multiple of that, even where the two lattices match, so it usually meets the face at many different sites. The work of adhesion is the work to part them, or twice the metal's surface energy if that is less. The contact angle follows from it by the Young–Dupré equation.", "method": "r²SCAN+rVV10 with PAW at 450 eV, in the DFT code. The learned potential PET-MAD searched for the face's reconstruction and the film's placing, and DFT relaxed the lowest that it found, with the ceramic's lower half held and the film's outer layers rigid. There is no dipole correction. Each material's crystal and surface energy, and an insulator's band edges, were calculated once beforehand, and aren't among this design's timed runs.", "check_against_measurements": {"summary": "This method failed its check. On 45 pairs that would react, changes in the work of adhesion were 1.3 J/m² from those of liquid drops, mostly read at second hand, where 0.45 was allowed and predicting none gives 0.94. Under half of the large changes had the right sign. The drops' works were divided by 0.78, for temperature. A real drop lies on the products of its reaction, while this film lies on the unreacted crystal. The angle was not scored, and the height and any barrier are unchecked.", "properties": {}}, "work_of_adhesion_J_per_m2": 4.43, "work_to_part_J_per_m2": 4.43, "work_to_part_before_sides_relax_J_per_m2": 5.62, "work_to_part_by_PET_MAD_J_per_m2": 4.05, "given_back_as_sides_relax_J_per_m2": {"film": 0.33, "ceramic": 0.87}, "contact_angle_degrees": 33, "metal_surface_energy_J_per_m2": 2.4, "ceramic_surface_energy_mean_of_both_faces_J_per_m2": 3.26, "first_layer_above_highest_ceramic_atom_angstrom": 1.73, "first_layer_to_nearest_ceramic_atom": {"Ti–Si": {"least_angstrom": 2.44, "mean_angstrom": 2.62, "film_atoms": 14, "film_atoms_near_the_least": 13, "near_means_within_angstrom": 0.35}, "Ti–C": {"least_angstrom": 2.12, "mean_angstrom": 2.34, "film_atoms": 14, "film_atoms_near_the_least": 12, "near_means_within_angstrom": 0.35}}, "in_the_top_angstrom_of_a_cell_of_the_bare_face": "4 C and 4 Si", "area_angstrom2": 107.2, "film_principal_strains": [0.0501, -0.0177], "angle_as_laid_between_film_shortest_in_plane_bond_and_face_shortest_repeat_degrees": 28.4, "k_mesh": [5, 2, 1], "electron_barrier_with_HSE06_edges_eV": 1.29, "ceramic_HSE06_gap_on_its_mesh_eV": 3.14, "barrier_range_over_the_middle_atoms_eV": 0.25, "barrier_definition": "The bulk's HSE06 conduction edge, lined up on the electrostatic potential at the slab's middle atoms, less the slab's r²SCAN+rVV10 Fermi level. The range is the span of those atoms' line-ups. That span is between single sites of a thin, relaxed slab, and isn't the mean's error. In 173 test designs the innermost atoms alone moved the mean by at most about 0.25 eV.", "bulk_HSE06_and_r2SCAN_edges_seconds_on_16_CPUs": 20, "crystals": ["SiC is indexed in P63mc, with a = 3.075 Å, c = 10.067 Å, as DFT relaxed it. It started from the Materials Project's entry mp-11714, which PET-MAD relaxed first."], "structure_relaxed_by_PET_MAD": {"cell_angstrom": [[5.326, 0.0, 0.0], [0.0, 20.133, 0.0], [0.0, 0.0, 27.561]], "elements": ["Si", "Si", "Si", "Si", "Si", "Si", "Si", "Si", "C", "C", "C", "C", "C", "C", "C", "C", "Si", "Si", "Si", "Si", "Si", "Si", "Si", "Si", "C", "C", "C", "C", "C", "C", "C", "C", "Si", "Si", "Si", "Si", "Si", "Si", "Si", "Si", "C", "C", "C", "C", "C", "C", "C", "C", "Si", "Si", "Si", "Si", "Si", "Si", "C", "C", "C", "C", "C", "C", "Si", "Si", "C", "C", "Si", "Si", "Si", "Si", "Si", "Si", "Si", "Si", "C", "C", "C", "C", "C", "C", "C", "C", "Si", "Si", "Si", "Si", "C", "C", "C", "C", "Si", "Si", "Si", "Si", "C", "C", "C", "C", "Ti", "Ti", "Ti", "Ti", "Ti", "Ti", "Ti", "Ti", "Ti", "Ti", "Ti", "Ti", "Ti", "Ti", "Ti", "Ti", "Ti", "Ti", "Ti", "Ti", "Ti", "Ti", "Ti", "Ti", "Ti", "Ti", "Ti", "Ti", "Ti", "Ti", "Ti", "Ti", "Ti", "Ti", "Ti", "Ti", "Ti", "Ti", "Ti", "Ti", "Ti", "Ti", "Ti", "Ti", "Ti", "Ti", "Ti", "Ti", "Ti", "Ti", "Ti", "Ti", "Ti", "Ti", "Ti", "Ti"], "positions_angstrom": [[2.496, 9.962, 5.727], [2.496, 20.029, 5.727], [2.832, 4.929, 5.728], [2.832, 14.996, 5.728], [4.251, 7.463, 5.771], [4.251, 17.53, 5.771], [1.077, 2.43, 5.772], [1.077, 12.497, 5.772], [2.67, 8.221, 5.5], [2.67, 18.287, 5.5], [2.658, 3.188, 5.5], [2.658, 13.254, 5.5], [4.407, 5.729, 5.589], [4.407, 15.796, 5.589], [0.92, 0.696, 5.589], [0.92, 10.763, 5.589], [5.321, 10.085, 7.027], [5.321, 0.018, 7.027], [0.006, 5.052, 7.027], [0.006, 15.118, 7.027], [1.783, 7.565, 6.996], [1.783, 17.632, 6.996], [3.544, 2.532, 6.996], [3.544, 12.598, 6.996], [0.022, 8.208, 7.049], [0.022, 18.274, 7.049], [5.305, 3.175, 7.049], [5.305, 13.241, 7.049], [1.762, 5.681, 7.034], [1.762, 15.748, 7.034], [3.565, 0.648, 7.034], [3.565, 10.714, 7.034], [2.663, 10.066, 8.603], [2.663, -0.0, 8.603], [2.663, 5.033, 8.603], [2.663, 15.1, 8.603], [4.438, 7.549, 8.603], [4.438, 17.616, 8.603], [0.888, 2.516, 8.603], [0.888, 12.583, 8.603], [2.663, 8.18, 8.603], [2.663, 18.246, 8.603], [2.663, 3.146, 8.603], [2.663, 13.213, 8.603], [4.438, 5.656, 8.603], [4.438, 15.723, 8.603], [0.888, 0.623, 8.603], [0.888, 10.69, 8.603], [-0.002, 10.068, 10.139], [-0.0, -0.005, 10.119], [0.009, 5.039, 10.132], [0.003, 15.101, 10.121], [1.776, 7.554, 10.144], [1.79, 17.603, 10.119], [-0.004, 8.182, 10.169], [0.023, 18.245, 10.153], [-0.009, 3.149, 10.143], [-0.018, 13.213, 10.143], [1.788, 5.657, 10.158], [1.777, 15.724, 10.145], [3.548, 2.509, 10.122], [3.539, 12.582, 10.118], [3.551, 0.616, 10.136], [3.546, 10.693, 10.157], [2.668, 10.089, 11.719], [2.658, -0.028, 11.67], [2.682, 5.021, 11.716], [2.663, 15.122, 11.7], [4.435, 7.562, 11.732], [4.508, 17.623, 11.724], [0.869, 2.506, 11.688], [0.834, 12.594, 11.703], [2.656, 8.203, 11.696], [2.724, 18.226, 11.638], [2.639, 3.135, 11.654], [2.602, 13.243, 11.621], [4.451, 5.671, 11.678], [4.447, 15.742, 11.651], [0.894, 0.617, 11.645], [0.892, 10.704, 11.691], [5.339, 10.089, 13.231], [5.313, 20.13, 13.154], [0.056, 4.971, 13.145], [0.005, 15.106, 13.162], [-0.097, 8.155, 13.35], [0.089, 18.214, 13.333], [5.329, 3.095, 13.246], [5.261, 13.214, 13.266], [1.757, 7.519, 13.218], [1.891, 17.606, 13.169], [3.558, 2.422, 13.113], [3.452, 12.665, 13.146], [1.853, 5.644, 13.268], [1.836, 15.665, 13.306], [3.514, 0.528, 13.202], [3.539, 10.737, 13.29], [3.541, 9.042, 14.857], [6.226, 8.601, 15.34], [4.591, 11.886, 15.17], [7.252, 11.086, 14.905], [3.657, 15.202, 15.152], [6.71, 13.726, 14.932], [3.894, 18.116, 15.033], [6.243, 16.478, 15.19], [3.984, 21.01, 15.269], [6.621, 19.35, 15.144], [4.146, 23.88, 15.164], [6.61, 22.344, 14.954], [3.787, 26.599, 14.866], [6.548, 25.525, 15.351], [5.197, 10.708, 17.449], [7.83, 9.67, 17.389], [5.046, 13.793, 17.295], [7.65, 12.431, 17.386], [4.83, 16.664, 17.443], [7.549, 15.198, 17.437], [4.954, 19.454, 17.391], [7.625, 18.05, 17.412], [5.058, 22.496, 17.397], [7.517, 20.961, 17.36], [4.774, 25.343, 17.487], [7.642, 23.788, 17.337], [4.837, 7.927, 17.437], [7.649, 26.909, 17.35], [3.929, 9.479, 19.748], [6.592, 8.041, 19.748], [3.929, 12.355, 19.748], [6.592, 10.917, 19.748], [3.929, 15.232, 19.748], [6.592, 13.793, 19.748], [3.929, 18.108, 19.748], [6.592, 16.67, 19.748], [3.929, 20.984, 19.748], [6.592, 19.546, 19.748], [3.929, 23.86, 19.748], [6.592, 22.422, 19.748], [3.929, 26.736, 19.748], [6.592, 25.298, 19.748], [4.816, 10.917, 22.061], [7.479, 9.479, 22.061], [4.816, 13.793, 22.061], [7.479, 12.355, 22.061], [4.816, 16.67, 22.061], [7.479, 15.232, 22.061], [4.816, 19.546, 22.061], [7.479, 18.108, 22.061], [4.816, 22.422, 22.061], [7.479, 20.984, 22.061], [4.816, 25.298, 22.061], [7.479, 23.86, 22.061], [4.816, 8.041, 22.061], [7.479, 26.736, 22.061]]}, "structure_relaxed_by_DFT": {"cell_angstrom": [[5.326, 0.0, 0.0], [0.0, 20.133, 0.0], [0.0, 0.0, 27.561]], "elements": ["Si", "Si", "Si", "Si", "Si", "Si", "Si", "Si", "C", "C", "C", "C", "C", "C", "C", "C", "Si", "Si", "Si", "Si", "Si", "Si", "Si", "Si", "C", "C", "C", "C", "C", "C", "C", "C", "Si", "Si", "Si", "Si", "Si", "Si", "Si", "Si", "C", "C", "C", "C", "C", "C", "C", "C", "Si", "Si", "Si", "Si", "Si", "Si", "C", "C", "C", "C", "C", "C", "Si", "Si", "C", "C", "Si", "Si", "Si", "Si", "Si", "Si", "Si", "Si", "C", "C", "C", "C", "C", "C", "C", "C", "Si", "Si", "Si", "Si", "C", "C", "C", "C", "Si", "Si", "Si", "Si", "C", "C", "C", "C", "Ti", "Ti", "Ti", "Ti", "Ti", "Ti", "Ti", "Ti", "Ti", "Ti", "Ti", "Ti", "Ti", "Ti", "Ti", "Ti", "Ti", "Ti", "Ti", "Ti", "Ti", "Ti", "Ti", "Ti", "Ti", "Ti", "Ti", "Ti", "Ti", "Ti", "Ti", "Ti", "Ti", "Ti", "Ti", "Ti", "Ti", "Ti", "Ti", "Ti", "Ti", "Ti", "Ti", "Ti", "Ti", "Ti", "Ti", "Ti", "Ti", "Ti", "Ti", "Ti", "Ti", "Ti", "Ti", "Ti"], "positions_angstrom": [[2.496, 9.962, 5.727], [2.496, 20.029, 5.727], [2.832, 4.929, 5.728], [2.832, 14.996, 5.728], [4.251, 7.463, 5.771], [4.251, 17.53, 5.771], [1.077, 2.43, 5.772], [1.077, 12.497, 5.772], [2.67, 8.221, 5.5], [2.67, 18.287, 5.5], [2.658, 3.188, 5.5], [2.658, 13.254, 5.5], [4.407, 5.729, 5.589], [4.407, 15.796, 5.589], [0.92, 0.696, 5.589], [0.92, 10.763, 5.589], [5.321, 10.085, 7.027], [5.321, 0.018, 7.027], [0.006, 5.052, 7.027], [0.006, 15.118, 7.027], [1.783, 7.565, 6.996], [1.783, 17.632, 6.996], [3.544, 2.532, 6.996], [3.544, 12.598, 6.996], [0.022, 8.208, 7.049], [0.022, 18.274, 7.049], [5.305, 3.175, 7.049], [5.305, 13.241, 7.049], [1.762, 5.681, 7.034], [1.762, 15.748, 7.034], [3.565, 0.648, 7.034], [3.565, 10.714, 7.034], [2.663, 10.066, 8.603], [2.663, -0.0, 8.603], [2.663, 5.033, 8.603], [2.663, 15.1, 8.603], [4.438, 7.549, 8.603], [4.438, 17.616, 8.603], [0.888, 2.516, 8.603], [0.888, 12.583, 8.603], [2.663, 8.18, 8.603], [2.663, 18.246, 8.603], [2.663, 3.146, 8.603], [2.663, 13.213, 8.603], [4.438, 5.656, 8.603], [4.438, 15.723, 8.603], [0.888, 0.623, 8.603], [0.888, 10.69, 8.603], [0.008, 10.067, 10.143], [0.004, -0.0, 10.124], [-0.0, 5.039, 10.122], [0.0, 15.103, 10.129], [1.779, 7.562, 10.144], [1.794, 17.607, 10.12], [0.0, 8.182, 10.166], [0.027, 18.251, 10.152], [-0.014, 3.15, 10.145], [-0.017, 13.216, 10.136], [1.774, 5.661, 10.137], [1.775, 15.727, 10.144], [3.541, 2.511, 10.122], [3.54, 12.587, 10.122], [3.554, 0.62, 10.129], [3.558, 10.696, 10.152], [2.691, 10.094, 11.733], [2.659, -0.026, 11.665], [2.661, 5.022, 11.684], [2.663, 15.121, 11.71], [4.435, 7.56, 11.738], [4.507, 17.625, 11.73], [0.859, 2.513, 11.704], [0.841, 12.585, 11.7], [2.665, 8.206, 11.688], [2.722, 18.23, 11.632], [2.632, 3.133, 11.649], [2.609, 13.241, 11.62], [4.423, 5.673, 11.638], [4.451, 15.745, 11.655], [0.894, 0.624, 11.642], [0.908, 10.693, 11.68], [5.379, 10.07, 13.238], [5.32, 20.144, 13.164], [-0.01, 4.994, 13.116], [-0.009, 15.095, 13.181], [-0.102, 8.131, 13.37], [0.098, 18.224, 13.342], [5.31, 3.118, 13.259], [5.281, 13.208, 13.242], [1.78, 7.537, 13.22], [1.898, 17.619, 13.177], [3.532, 2.432, 13.125], [3.447, 12.703, 13.166], [1.812, 5.656, 13.203], [1.836, 15.673, 13.313], [3.526, 0.528, 13.193], [3.566, 10.734, 13.3], [3.59, 9.065, 14.926], [6.278, 8.487, 15.372], [4.68, 11.884, 15.1], [7.286, 11.046, 14.914], [3.664, 15.217, 15.196], [6.73, 13.716, 14.966], [3.892, 18.107, 15.011], [6.212, 16.458, 15.177], [3.914, 21.027, 15.251], [6.607, 19.37, 15.132], [4.114, 23.892, 15.177], [6.605, 22.371, 15.024], [3.851, 26.6, 14.951], [6.641, 25.393, 15.228], [5.056, 10.716, 17.383], [7.712, 9.619, 17.394], [4.993, 13.792, 17.27], [7.59, 12.436, 17.317], [4.782, 16.69, 17.398], [7.498, 15.204, 17.418], [4.912, 19.446, 17.337], [7.628, 18.061, 17.327], [5.008, 22.453, 17.365], [7.484, 20.96, 17.338], [4.899, 25.35, 17.392], [7.623, 23.788, 17.296], [4.775, 7.963, 17.422], [7.69, 26.78, 17.306], [3.872, 9.475, 19.69], [6.535, 8.037, 19.69], [3.872, 12.351, 19.69], [6.535, 10.913, 19.69], [3.872, 15.227, 19.69], [6.535, 13.789, 19.69], [3.872, 18.103, 19.69], [6.535, 16.665, 19.69], [3.872, 20.98, 19.69], [6.535, 19.541, 19.69], [3.872, 23.856, 19.69], [6.535, 22.418, 19.69], [3.872, 26.732, 19.69], [6.535, 25.294, 19.69], [4.76, 10.913, 22.003], [7.422, 9.475, 22.003], [4.76, 13.789, 22.003], [7.422, 12.351, 22.003], [4.76, 16.665, 22.003], [7.422, 15.227, 22.003], [4.76, 19.541, 22.003], [7.422, 18.103, 22.003], [4.76, 22.418, 22.003], [7.422, 20.979, 22.003], [4.76, 25.294, 22.003], [7.422, 23.856, 22.003], [4.76, 8.037, 22.003], [7.422, 26.732, 22.003]]}, "notes_on_the_results": {"warnings": ["By PET-MAD's energies of known phases, these two would react, by 0.77 eV an atom. This is their contact before any new phase has grown."]}, "run_times": ["search of a film's placings with PET-MAD (152 atoms): 75 s on 16 vCPUs (Intel Xeon).", "r²SCAN+rVV10 relaxation of a slab, 5 runs (56 to 152 atoms): 72 to 1,395 s each on 16 vCPUs (AMD EPYC, Intel Xeon).", "r²SCAN+rVV10 levels of a slab (152 atoms): 100 s on 16 vCPUs (AMD EPYC)."]}